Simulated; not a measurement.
{"subject": "Diffusion of Te along the coincidence interface of Cu(111) with Ta-terminated WC-type TaN(0001)", "series": ["Solutes and the host's own atoms diffusing along the coincidence interface of Cu(111) with Ta-terminated WC-type TaN(0001), in which the moving element changes", "Diffusion of Te along interfaces of Cu (fcc), in which the liner or cap changes"], "method": "Plane-wave PAW r²SCAN, at a cutoff of 510 eV, with no spin–orbit coupling, zero-point energy, tunnelling or entropy. The periodic cell has 147 sites and one defect, 8.8 Å from its images. Its size is fixed, as are the atoms at its second interface, 14.7 Å away through the Cu and 11.0 Å on the other side. The perfect crystal's cell has 108 sites, and meshes that are about as dense. A learned potential proposed the defect's forms and the hops between them, some of several atoms at once, from 4.5 Å into the Cu, where heights are negative, to 1.0 Å beyond the interface. The guest wasn't tried on the sites of the TaN or inside that, where it may lie lower. An optimiser of ours then relaxed on r²SCAN's forces the forms that might be lowest, and the forms and saddles of the lowest routes, aiming at 0.03 eV/Å, on 6 k-points and with a Gaussian smearing of 0.25 eV. Those runs had no spin. For some lesser hop it found only a path that stays under the route's top, and no saddle. Hops in which atoms pass from site to site in a ring round the cell were left out. Each relaxed hop was traced from end to end, in steps that move no atom by more than about 1 Å, so a short one may have no points but its ends and its top. No frequencies were calculated. Each energy is a single point on 33 k-points, with a search for lower electronic states, extrapolated from a smearing of 0.15 eV. There the program solves a few k-points and interpolates to the rest, and the search's trials take a coarser mesh. The other methods are such single points on r²SCAN's deciding structures, on 33 k-points, scaled to their own volume of Cu: PBEsol (480 eV, lengths × 0.9964) and RPBE (480 eV, lengths × 1.0269). Lengths, charges and moments are r²SCAN's. A route is a chain of hops that carries Te on without end, at least partly along the named direction, and its migration barrier is its highest point over that defect's lowest form. A guest and its vacancy or extra atom travel together, within about half the cell's width, so routes on which they part are left out. Each activation energy counts from the lowest state in its own cell, so where the interface binds the mover it can have a higher one than the crystal and still carry more. An activation energy adds the cost of forming that defect from the lowest state of Te in the same cell, with the host's atoms taken from or given to the perfect crystal.", "known_errors": "In random cases without a gap, a second search, twice as hard and on another potential, changed the easiest direction's value by 0.03 eV on average (2% of the mean value), and by over 0.1 eV in 4 of 32, and the other direction's by 0.02 eV on average (1% of the mean value), and by over 0.1 eV in 3 of 32. In tests, mostly of metals' grain boundaries, a new search in a cell of about twice the area changed the easiest direction's value by 0.15 eV on average (8% of the mean value), and by over 0.1 eV in 7 of 12, and the other direction's by 0.13 eV on average (6% of the mean value), and by over 0.1 eV in 3 of 11. One ordered boundary or interface at 0 K isn't a real one, which is more disordered and has many routes.", "lab_check": "This sort missed its lab check, of activation energies along wires' interfaces. Differences between liners or caps were off by 0.39 eV, or 128% of their measured size. Real liners and caps are often amorphous, and ours are crystals.", "clean_interface": {"method": "r²SCAN", "surface_cells_of_wire_and_partner": [4, 3], "angle_between_their_shortest_lattice_vectors_deg": 30.0, "wire_strain_percent": 0, "partner_principal_strains_percent": [-0.6, -0.6], "wire_thickness_A": 14.7, "partner_thickness_A": 11.0, "wire_atoms_in_a_full_layer": 12, "wire_atoms_added_at_the_interface": 0, "wires_outer_layers": [{"atoms": 12, "spacing_from_the_partners_first_layer_A": 2.31}], "pairs_across_the_interface": {"Cu-N": {"shortest_A": 3.84}, "Cu-Ta": {"shortest_A": 2.54, "within_3.62_A": {"pairs_per_nm2": 54.2, "mean_A": 2.9}}}, "work_of_separation_J_m2": 3.86, "work_of_parting_one_layer_within_the_wire_J_m2": 3.1, "found_by": "learned potentials' searches over translations and the number of the wire's atoms, with the lowest forms relaxed in r²SCAN. The orientation and termination were chosen, and the interface was kept sharp."}, "doubts": ["Some of these results are doubtful; see the notes after them."], "in_the_perfect_crystal": [{"defect": "Te on a site", "searched": {"PET-MAD": {"starts": 5, "forms": 1}, "r²SCAN": {"forms": 1}}, "forms": [{"form": "A", "Te": {"neighbours_A": {"Cu": [2.63, 2.63, 2.63, 2.63, 2.64, 2.64, 2.64, 2.64, 2.64, 2.64, 2.64, 2.64]}, "next_atom_beyond_those_A": 3.61, "Voronoi_volume_A3": 13.0, "from_the_nearest_Cu_site_A": 0.0, "Bader_charge_e": -0.15}, "over_the_lowest_form_eV": {"r²SCAN": 0.0}}], "lowest_form_over_the_lowest_state_of_Te_here_eV": {"r²SCAN": 0.0, "PBEsol": 0.0, "RPBE": 0.0}}, {"defect": "Te in place of Cu, with one Cu vacancy", "searched": {"PET-MAD": {"starts": 20, "forms": 5, "paths": 9}, "r²SCAN": {"forms": 2, "paths": 2, "further_tops_looked_at": 2}}, "forms": [{"form": "A", "Te": {"neighbours_A": {"Cu": [2.57, 2.57, 2.57, 2.57, 2.63, 2.63, 2.71, 2.72, 2.72, 2.72, 2.76]}, "next_atom_beyond_those_A": 3.43, "Voronoi_volume_A3": 14.4, "from_the_nearest_Cu_site_A": 0.22, "Bader_charge_e": -0.14}, "emptiest_Cu_site_before_it_was_emptied": {"neighbours_A": {"Cu": [2.53, 2.53, 2.53, 2.53, 2.53, 2.53, 2.53, 2.53, 2.53, 2.53, 2.53, 2.53]}, "next_atom_beyond_those_A": 3.58, "Voronoi_volume_A3": 11.4}, "nearest_atom_to_that_site_now_A": 2.31, "Te_to_that_A": 2.31, "over_the_lowest_form_eV": {"r²SCAN": 0.0}}, {"form": "B", "Te": {"neighbours_A": {"Cu": [2.62, 2.63, 2.63, 2.63, 2.63, 2.64, 2.64, 2.65, 2.65, 2.65, 2.65, 2.65]}, "next_atom_beyond_those_A": 3.59, "Voronoi_volume_A3": 13.0, "from_the_nearest_Cu_site_A": 0.02, "Bader_charge_e": -0.15}, "emptiest_Cu_site_before_it_was_emptied": {"neighbours_A": {"Cu": [2.53, 2.53, 2.53, 2.53, 2.53, 2.53, 2.53, 2.53, 2.53, 2.53, 2.53, 2.53]}, "next_atom_beyond_those_A": 3.58, "Voronoi_volume_A3": 11.4}, "nearest_atom_to_that_site_now_A": 2.42, "Te_to_that_A": 4.36, "over_the_lowest_form_eV": {"r²SCAN": 0.55}}], "lowest_form_over_the_lowest_state_of_Te_here_eV": {"r²SCAN": 0.6, "PBEsol": 0.73, "RPBE": 0.54}, "main_hops": [{"hop": 1, "between_forms": ["A", "A"], "atoms_that_move_A": [["Te", 2.1]], "Te_at_the_top": {"neighbours_A": {"Cu": [2.46, 2.46, 2.46, 2.47, 2.82, 2.82, 2.82, 2.82]}, "next_atom_beyond_those_A": 3.35, "Voronoi_volume_A3": 15.9, "Bader_charge_e": -0.1}, "top_over_its_two_ends_eV": {"r²SCAN": [0.47, 0.47]}, "top_over_the_lowest_form_eV": {"r²SCAN": 0.47}}, {"hop": 2, "between_forms": ["A", "B"], "atoms_that_move_A": [["Cu", 2.41]], "Cu_at_the_top": {"neighbours_A": {"Cu": [2.33, 2.34, 2.35, 2.37]}, "next_atom_beyond_those_A": 2.67, "Voronoi_volume_A3": 14.6, "Bader_charge_e": 0.08}, "top_over_its_two_ends_eV": {"r²SCAN": [0.93, 0.39]}, "top_over_the_lowest_form_eV": {"r²SCAN": 0.93}}], "lowest_route_in_any_direction": {"hops_in_a_repeat": 7, "repeat_A": 2.53, "highest_hop": 2, "migration_barrier_eV": {"r²SCAN": 0.93, "PBEsol": 0.93, "RPBE": 0.79}}}, {"defect": "Te as an interstitial, or on a site beside an interstitial Cu atom", "not_calculated": "The learned potential put this defect's forms, and any routes that it found, over 1 eV above another's."}], "at_the_interface": [{"defect": "Te on a site", "searched": {"PET-MAD": {"starts": 20, "forms": 4}, "r²SCAN": {"forms": 3}}, "forms": [{"form": "A", "Te": {"height_A": -1.17, "neighbours_A": {"Cu": [2.44, 2.57, 2.61, 2.65, 2.66, 2.73, 2.74, 2.78, 2.84], "Ta": [2.65, 3.1, 3.11]}, "next_atom_beyond_those_A": 3.4, "Voronoi_volume_A3": 14.2, "from_the_nearest_Cu_site_A": 0.09, "Bader_charge_e": -0.35}, "over_the_lowest_form_eV": {"r²SCAN": 0.0}}, {"form": "B", "Te": {"height_A": -1.15, "neighbours_A": {"Cu": [2.5, 2.5, 2.51, 2.68, 2.69, 2.69, 2.75, 2.75, 2.75], "Ta": [2.87, 2.89, 2.89]}, "next_atom_beyond_those_A": 3.63, "Voronoi_volume_A3": 13.8, "from_the_nearest_Cu_site_A": 0.03, "Bader_charge_e": -0.45}, "over_the_lowest_form_eV": {"r²SCAN": 0.06}}], "lowest_form_over_the_lowest_state_of_Te_here_eV": {"r²SCAN": 0.3, "PBEsol": 0.15, "RPBE": 0.21}}, {"defect": "Te in place of Cu, with one Cu vacancy", "searched": {"PET-MAD": {"starts": 96, "forms": 64, "paths": 180}, "r²SCAN": {"forms": 13, "paths": 15, "further_tops_looked_at": 5}}, "forms": [{"form": "A", "Te": {"height_A": -1.25, "neighbours_A": {"Cu": [2.53, 2.53, 2.53, 2.63, 2.63, 2.63], "Ta": [2.91, 2.91, 2.91]}, "next_atom_beyond_those_A": 3.5, "Voronoi_volume_A3": 16.0, "from_the_nearest_Cu_site_A": 0.12, "Bader_charge_e": -0.46}, "emptiest_Cu_site_before_it_was_emptied": {"height_A": -1.12, "neighbours_A": {"Cu": [2.36, 2.36, 2.36, 2.57, 2.57, 2.57, 2.7, 2.7, 2.7], "Ta": [2.82, 2.82, 2.82]}, "next_atom_beyond_those_A": 3.6, "Voronoi_volume_A3": 12.3}, "nearest_atom_to_that_site_now_A": 1.47, "Te_to_that_A": 5.05, "host_atoms_well_off_their_sites": 3, "over_the_lowest_form_eV": {"r²SCAN": 0.0}}, {"form": "B", "Te": {"height_A": -1.24, "neighbours_A": {"Cu": [2.54, 2.54, 2.54, 2.63, 2.63, 2.63], "Ta": [2.9, 2.9, 2.9]}, "next_atom_beyond_those_A": 3.52, "Voronoi_volume_A3": 16.0, "from_the_nearest_Cu_site_A": 1.47, "Bader_charge_e": -0.46}, "emptiest_Cu_site_before_it_was_emptied": {"height_A": -1.16, "neighbours_A": {"Cu": [2.36, 2.48, 2.54, 2.54, 2.54, 2.55, 2.55, 2.61, 2.7], "Ta": [2.54]}, "next_atom_beyond_those_A": 3.12, "Voronoi_volume_A3": 12.6}, "nearest_atom_to_that_site_now_A": 1.48, "Te_to_that_A": 1.48, "host_atoms_well_off_their_sites": 7, "over_the_lowest_form_eV": {"r²SCAN": 0.03}}, {"form": "C", "Te": {"height_A": -1.04, "neighbours_A": {"Cu": [2.53, 2.58, 2.65, 2.78, 3.04, 3.17, 3.18], "Ta": [2.76, 2.81, 2.84]}, "next_atom_beyond_those_A": 3.27, "Voronoi_volume_A3": 16.9, "from_the_nearest_Cu_site_A": 0.67, "Bader_charge_e": -0.47}, "emptiest_Cu_site_before_it_was_emptied": {"height_A": -1.12, "neighbours_A": {"Cu": [2.36, 2.36, 2.36, 2.57, 2.57, 2.57, 2.7, 2.7, 2.7], "Ta": [2.82, 2.82, 2.82]}, "next_atom_beyond_those_A": 3.6, "Voronoi_volume_A3": 12.3}, "nearest_atom_to_that_site_now_A": 1.7, "Te_to_that_A": 1.7, "over_the_lowest_form_eV": {"r²SCAN": 0.13}}, {"form": "D", "Te": {"height_A": -1.16, "neighbours_A": {"Cu": [2.55, 2.58, 2.61, 2.67, 2.68, 2.97, 3.11], "Ta": [2.74, 2.85, 3.0]}, "next_atom_beyond_those_A": 3.34, "Voronoi_volume_A3": 16.3, "from_the_nearest_Cu_site_A": 0.43, "Bader_charge_e": -0.48}, "emptiest_Cu_site_before_it_was_emptied": {"height_A": -1.16, "neighbours_A": {"Cu": [2.36, 2.48, 2.54, 2.54, 2.54, 2.55, 2.55, 2.61, 2.7], "Ta": [2.54]}, "next_atom_beyond_those_A": 3.12, "Voronoi_volume_A3": 12.6}, "nearest_atom_to_that_site_now_A": 1.26, "Te_to_that_A": 2.56, "host_atoms_well_off_their_sites": 6, "over_the_lowest_form_eV": {"r²SCAN": 0.25}}, {"form": "E", "Te": {"height_A": -1.15, "neighbours_A": {"Cu": [2.54, 2.58, 2.6, 2.66, 2.69, 2.97, 3.13], "Ta": [2.74, 2.85, 3.01]}, "next_atom_beyond_those_A": 3.32, "Voronoi_volume_A3": 16.3, "from_the_nearest_Cu_site_A": 0.75, "Bader_charge_e": -0.48}, "emptiest_Cu_site_before_it_was_emptied": {"height_A": -1.16, "neighbours_A": {"Cu": [2.36, 2.48, 2.54, 2.54, 2.54, 2.55, 2.55, 2.61, 2.7], "Ta": [2.54]}, "next_atom_beyond_those_A": 3.12, "Voronoi_volume_A3": 12.6}, "nearest_atom_to_that_site_now_A": 1.67, "Te_to_that_A": 2.04, "host_atoms_well_off_their_sites": 5, "over_the_lowest_form_eV": {"r²SCAN": 0.25}}, {"form": "F", "Te": {"height_A": -1.14, "neighbours_A": {"Cu": [2.53, 2.6, 2.61, 2.61, 2.62, 2.7, 2.92, 3.13], "Ta": [2.78, 2.79]}, "next_atom_beyond_those_A": 3.24, "Voronoi_volume_A3": 16.0, "from_the_nearest_Cu_site_A": 0.68, "Bader_charge_e": -0.41}, "emptiest_Cu_site_before_it_was_emptied": {"height_A": -1.16, "neighbours_A": {"Cu": [2.36, 2.48, 2.54, 2.54, 2.54, 2.55, 2.55, 2.61, 2.7], "Ta": [2.54]}, "next_atom_beyond_those_A": 3.12, "Voronoi_volume_A3": 12.6}, "nearest_atom_to_that_site_now_A": 1.67, "Te_to_that_A": 1.67, "over_the_lowest_form_eV": {"r²SCAN": 0.36}}], "lowest_form_over_the_lowest_state_of_Te_here_eV": {"r²SCAN": 0.0, "PBEsol": 0.0, "RPBE": 0.0}, "main_hops": [{"hop": 1, "between_forms": ["F", "C"], "atoms_that_move_A": [["Te", 1.03]], "Te_at_the_top": {"height_A": -1.14, "neighbours_A": {"Cu": [2.53, 2.6, 2.61, 2.61, 2.62, 2.7, 2.92, 3.13], "Ta": [2.78, 2.79]}, "next_atom_beyond_those_A": 3.24, "Voronoi_volume_A3": 16.0, "Bader_charge_e": -0.41}, "top": "Its higher end, as no barrier was found between the two.", "top_over_its_two_ends_eV": {"r²SCAN": [0.0, 0.23]}, "top_over_the_lowest_form_eV": {"r²SCAN": 0.36}}, {"hop": 2, "between_forms": ["one that isn't listed", "one that isn't listed"], "atoms_that_move_A": [["Cu", 1.86], ["Cu", 1.71], ["Cu", 1.06], ["Cu", 0.83]], "Cu_at_the_top": {"height_A": -1.08, "neighbours_A": {"Cu": [2.33, 2.35, 2.4, 2.46, 2.62, 2.63, 2.78], "Ta": [2.58, 2.84]}, "next_atom_beyond_those_A": 3.15, "Voronoi_volume_A3": 13.4, "Bader_charge_e": -0.22}, "top": "A saddle that converged only to 0.04 eV/Å.", "top_over_the_lowest_form_eV": {"r²SCAN": 0.62}}, {"hop": 3, "between_forms": ["C", "D"], "atoms_that_move_A": [["Cu", 1.9], ["Cu", 1.26], ["Cu", 1.13], ["Cu", 0.98], ["Cu", 0.95], ["Cu", 0.84]], "Cu_at_the_top": {"height_A": -1.25, "neighbours_A": {"Cu": [2.28, 2.3, 2.35, 2.42, 2.49, 2.65], "Ta": [2.54]}, "next_atom_beyond_those_A": 2.92, "Voronoi_volume_A3": 13.1, "Bader_charge_e": -0.13}, "top_over_its_two_ends_eV": {"r²SCAN": [0.57, 0.46]}, "top_over_the_lowest_form_eV": {"r²SCAN": 0.7}}, {"hop": 4, "between_forms": ["D", "E"], "atoms_that_move_A": [["Cu", 2.04], ["Cu", 1.98], ["Cu", 1.68], ["Cu", 1.52], ["Cu", 1.35], ["Cu", 1.1], ["Cu", 1.07], ["Cu", 0.93]], "Cu_at_the_top": {"height_A": -1.13, "neighbours_A": {"Cu": [2.28, 2.37, 2.42, 2.44, 2.45, 2.49, 2.55, 2.62], "Ta": [2.56]}, "next_atom_beyond_those_A": 3.05, "Voronoi_volume_A3": 12.1, "Bader_charge_e": -0.21}, "top_over_its_two_ends_eV": {"r²SCAN": [0.48, 0.48]}, "top_over_the_lowest_form_eV": {"r²SCAN": 0.72}}], "lowest_route_along_[-101]": {"hops_in_a_repeat": 17, "repeat_A": {"[-101]": 2.53, "[1-21]": 4.38}, "highest_hop": 4, "migration_barrier_eV": {"r²SCAN": 0.72, "PBEsol": 0.71, "RPBE": 0.61}}, "lowest_route_along_[1-21]": {"hops_in_a_repeat": 17, "repeat_A": {"[-101]": 2.53, "[1-21]": 4.38}, "highest_hop": 4, "migration_barrier_eV": {"r²SCAN": 0.72, "PBEsol": 0.71, "RPBE": 0.61}}}, {"defect": "Te as an interstitial, or on a site beside an interstitial Cu atom", "not_calculated": "The learned potential put this defect's forms, and any routes that it found, over 1 eV above another's."}], "result": {"in the perfect crystal": {"carried_in_r²SCAN_by": "Te in place of Cu, with one Cu vacancy", "activation_energy_eV": {"r²SCAN": 1.54, "PBEsol": 1.66, "RPBE": 1.34}}, "along [-101]": {"carried_in_r²SCAN_by": "Te in place of Cu, with one Cu vacancy", "activation_energy_eV": {"r²SCAN": 0.72, "PBEsol": 0.71, "RPBE": 0.61}}, "along [1-21]": {"carried_in_r²SCAN_by": "Te in place of Cu, with one Cu vacancy", "activation_energy_eV": {"r²SCAN": 0.72, "PBEsol": 0.71, "RPBE": 0.61}}, "segregation_energy_eV_negative_if_bound": {"r²SCAN": -0.53, "PBEsol": -0.35, "RPBE": -0.53}, "easiest_top_over_the_lowest_state_in_the_perfect_crystal_eV": {"r²SCAN": 0.2, "PBEsol": 0.36, "RPBE": 0.08}, "easiest_direction_less_the_perfect_crystal_eV": {"r²SCAN": -0.81, "PBEsol": -0.95, "RPBE": -0.72}, "agreement": "The methods agree on the sign. In r²SCAN, PBEsol and RPBE the activation energy is lower along the interface. They span 0.23 eV, or 24% of the largest.", "with_the_segregation_energy_counted": {"about": "That difference plus the segregation energy is the change in the activation energy of the flux of Te, while it's dilute and in equilibrium with the perfect crystal. A strongly bound one soon fills its sites, and then gains less.", "easiest_direction_less_the_perfect_crystal_eV": {"r²SCAN": -1.34, "PBEsol": -1.3, "RPBE": -1.26}, "agreement": "The methods agree on the sign. In r²SCAN, PBEsol and RPBE that flux has a lower activation energy along the interface. They span 0.08 eV, or 6% of the largest."}, "log10_rates": {"about": "The common logarithm of (kT/h) exp(−E/kT), per second, with that activation energy as E. The prefactor is assumed, and entropies and correlation are left out, so it may be off by a few powers of ten.", "at_100_C": {"easiest direction": {"r²SCAN": 3.2, "PBEsol": 3.3, "RPBE": 4.7, "spread": 1.5}, "perfect crystal": {"r²SCAN": -7.9, "PBEsol": -9.5, "RPBE": -5.2, "spread": 4.3}}, "at_400_C": {"easiest direction": {"r²SCAN": 7.8, "PBEsol": 7.8, "RPBE": 8.6, "spread": 0.8}, "perfect crystal": {"r²SCAN": 1.6, "PBEsol": 0.7, "RPBE": 3.1, "spread": 2.4}}}}, "structures": {"of": "Te in place of Cu, with one Cu vacancy, at the interface, relaxed in r²SCAN", "cell_A": [[7.5849, 4.3791, 0.0], [-7.5849, 4.3791, 0.0], [0.0, 0.0, 25.7241]], "interface_at_z_A": 12.86, "symbols": "N N N Ta Ta Ta N N N Ta Ta Ta N N N Ta Ta Ta Cu Cu Cu Cu Cu Cu Cu Cu Cu Cu Cu Cu Ta Ta Ta N N N Ta Ta Ta N N N Ta Ta Ta Ta Ta Ta N N N Ta Ta Ta N N N Ta Ta Ta Ta Ta Ta N N N Ta Ta Ta N N N Ta Ta Ta Cu Cu Cu Cu Cu Cu Cu Cu Cu Cu Cu Cu Cu Cu Cu Cu Cu Cu Cu Cu Cu Cu Cu Cu Cu Cu Cu Cu Cu Cu Cu Cu Cu Cu Cu Cu Cu Cu Cu Cu Cu Cu Cu Cu Cu Cu Cu Cu Cu Cu Cu Cu Cu Cu Cu Cu Cu Cu Cu Cu Cu Cu Cu Cu Cu Cu Cu Cu Cu Cu Te", "lowest_form_A": [[2.48, 4.38, 21.23], [2.49, 1.46, 21.23], [-0.05, 2.93, 21.23], [1.62, 0.02, 22.7], [4.19, 1.46, 22.7], [1.63, 2.9, 22.7], [-0.05, 8.76, 21.23], [-0.04, 5.84, 21.23], [-2.58, 7.31, 21.23], [-0.9, 4.4, 22.7], [1.66, 5.84, 22.7], [-0.9, 7.28, 22.7], [5.01, 8.76, 21.23], [5.01, 5.84, 21.23], [2.48, 7.31, 21.23], [4.15, 4.4, 22.7], [6.72, 5.84, 22.7], [4.15, 7.28, 22.7], [0.8, 1.46, 24.98], [-0.38, 3.5, 25.01], [2.15, 3.8, 25.01], [3.15, 1.46, 25.01], [-1.73, 5.84, 24.98], [-2.91, 7.88, 25.01], [-0.38, 8.18, 25.01], [0.62, 5.84, 25.01], [3.32, 5.84, 24.98], [2.14, 7.88, 25.01], [4.68, 8.18, 25.01], [5.68, 5.84, 25.01], [1.66, -0.01, 13.97], [4.2, 1.47, 14.05], [1.64, 2.94, 13.97], [2.47, 4.38, 15.49], [2.48, 1.47, 15.47], [-0.06, 2.92, 15.47], [1.64, 0.01, 16.9], [4.16, 1.46, 16.92], [1.64, 2.92, 16.9], [5.01, 0.0, 18.36], [2.48, 1.46, 18.36], [-0.05, 2.92, 18.36], [1.64, 0.0, 19.8], [4.17, 1.46, 19.81], [1.64, 2.92, 19.8], [-0.91, 4.4, 14.05], [1.64, 5.85, 14.05], [-0.9, 7.27, 14.05], [-0.04, 8.76, 15.47], [-0.05, 5.84, 15.51], [-2.57, 7.3, 15.51], [-0.89, 4.38, 16.92], [1.64, 5.84, 16.92], [-0.89, 7.3, 16.92], [2.48, 4.38, 18.36], [-0.05, 5.84, 18.36], [-2.58, 7.3, 18.37], [-0.89, 4.38, 19.81], [1.64, 5.84, 19.81], [-0.89, 7.3, 19.81], [4.16, 4.38, 14.05], [6.68, 5.83, 13.97], [4.17, 7.3, 14.05], [5.01, 8.76, 15.51], [5.02, 5.84, 15.49], [2.48, 7.31, 15.49], [4.17, 4.38, 16.92], [6.7, 5.84, 16.9], [4.17, 7.3, 16.92], [7.54, 4.38, 18.36], [5.01, 5.84, 18.36], [2.48, 7.3, 18.36], [4.17, 4.38, 19.81], [6.7, 5.84, 19.8], [4.17, 7.3, 19.81], [2.03, 0.7, 1.36], [0.84, 2.92, 1.36], [3.33, 2.92, 1.35], [4.57, 0.77, 1.36], [3.32, 0.0, 3.41], [2.07, 2.19, 3.4], [-0.47, 2.2, 3.4], [0.78, -0.0, 3.41], [0.8, 1.46, 5.44], [-0.48, 3.65, 5.47], [2.07, 3.65, 5.46], [3.33, 1.47, 5.47], [2.06, 0.73, 7.49], [0.8, 2.92, 7.49], [3.36, 2.94, 7.52], [4.58, 0.74, 7.57], [3.28, 0.02, 9.62], [2.1, 2.24, 9.46], [-0.53, 2.21, 9.46], [0.81, -0.06, 9.46], [2.71, 4.51, 11.9], [3.25, 2.09, 11.72], [-0.97, 3.27, 11.72], [-0.5, 5.08, 1.36], [-1.69, 7.29, 1.36], [0.8, 7.3, 1.35], [2.04, 5.15, 1.36], [0.79, 4.38, 3.41], [-0.46, 6.56, 3.42], [-2.99, 6.58, 3.42], [-1.75, 4.38, 3.42], [-1.73, 5.84, 5.49], [-2.98, 8.04, 5.49], [-0.47, 8.02, 5.47], [0.8, 5.82, 5.49], [-0.48, 5.1, 7.57], [-1.72, 7.3, 7.57], [0.79, 7.26, 7.52], [2.08, 5.08, 7.56], [0.81, 4.34, 9.61], [-0.48, 6.55, 9.65], [-2.98, 6.57, 9.65], [-1.74, 4.4, 9.65], [0.12, 7.78, 11.72], [0.5, 5.35, 11.79], [-1.73, 5.84, 11.76], [-2.42, 8.02, 11.79], [4.56, 5.08, 1.36], [3.36, 7.29, 1.36], [5.85, 7.3, 1.35], [7.1, 5.15, 1.35], [5.85, 4.38, 3.41], [4.59, 6.57, 3.42], [2.06, 6.57, 3.42], [3.32, 4.38, 3.42], [3.32, 5.84, 5.5], [2.05, 8.02, 5.46], [4.57, 8.04, 5.49], [5.85, 5.85, 5.46], [4.61, 5.14, 7.56], [3.29, 7.3, 7.56], [5.82, 7.32, 7.52], [7.11, 5.11, 7.48], [5.88, 4.41, 9.61], [4.54, 6.65, 9.64], [2.02, 6.49, 9.63], [3.42, 4.38, 9.63], [4.32, 8.53, 11.79], [4.79, 5.97, 11.9], [2.48, 7.04, 11.9], [0.8, 1.46, 11.62]], "top_of_the_easiest_route_A": [[2.48, 4.38, 21.23], [2.49, 1.46, 21.23], [-0.05, 2.93, 21.23], [1.62, 0.02, 22.7], [4.19, 1.46, 22.7], [1.63, 2.9, 22.7], [-0.05, 8.76, 21.23], [-0.04, 5.84, 21.23], [-2.58, 7.31, 21.23], [-0.9, 4.4, 22.7], [1.66, 5.84, 22.7], [-0.9, 7.28, 22.7], [5.01, 8.76, 21.23], [5.01, 5.84, 21.23], [2.48, 7.31, 21.23], [4.15, 4.4, 22.7], [6.72, 5.84, 22.7], [4.15, 7.28, 22.7], [0.8, 1.46, 24.98], [-0.38, 3.5, 25.01], [2.15, 3.8, 25.01], [3.15, 1.46, 25.01], [-1.73, 5.84, 24.98], [-2.91, 7.88, 25.01], [-0.38, 8.18, 25.01], [0.62, 5.84, 25.01], [3.32, 5.84, 24.98], [2.14, 7.88, 25.01], [4.68, 8.18, 25.01], [5.68, 5.84, 25.01], [1.65, 0.03, 14.02], [4.19, 1.44, 14.06], [1.63, 2.87, 14.06], [2.5, 4.38, 15.46], [2.5, 1.45, 15.51], [-0.04, 2.92, 15.5], [1.65, -0.0, 16.92], [4.18, 1.46, 16.92], [1.65, 2.92, 16.92], [5.01, -0.0, 18.36], [2.49, 1.46, 18.36], [-0.04, 2.92, 18.36], [1.64, 0.0, 19.81], [4.17, 1.46, 19.81], [1.64, 2.92, 19.81], [-0.9, 4.39, 14.04], [1.66, 5.85, 14.0], [-0.87, 7.28, 14.05], [-0.04, 8.76, 15.49], [-0.03, 5.84, 15.5], [-2.56, 7.3, 15.49], [-0.88, 4.38, 16.92], [1.65, 5.83, 16.9], [-0.88, 7.3, 16.92], [2.49, 4.38, 18.36], [-0.04, 5.84, 18.36], [-2.57, 7.3, 18.36], [-0.89, 4.38, 19.81], [1.64, 5.84, 19.81], [-0.89, 7.3, 19.81], [4.21, 4.36, 13.94], [6.72, 5.84, 14.02], [4.18, 7.28, 14.01], [5.02, 8.75, 15.5], [5.02, 5.82, 15.46], [2.49, 7.3, 15.48], [4.17, 4.38, 16.89], [6.7, 5.84, 16.91], [4.18, 7.29, 16.91], [7.54, 4.38, 18.36], [5.01, 5.84, 18.35], [2.49, 7.3, 18.36], [4.17, 4.38, 19.8], [6.7, 5.84, 19.81], [4.17, 7.3, 19.8], [2.01, 0.71, 1.36], [0.82, 2.93, 1.36], [3.3, 2.94, 1.35], [4.55, 0.78, 1.36], [3.28, 0.03, 3.42], [2.02, 2.21, 3.42], [-0.5, 2.22, 3.42], [0.75, 0.02, 3.42], [0.74, 1.49, 5.47], [-0.53, 3.7, 5.47], [2.0, 3.69, 5.46], [3.27, 1.5, 5.48], [1.99, 0.77, 7.53], [0.71, 2.96, 7.52], [3.25, 2.98, 7.53], [4.51, 0.77, 7.56], [3.24, 0.07, 9.67], [1.94, 2.24, 9.55], [-0.59, 2.17, 9.57], [0.74, 0.07, 9.6], [2.98, 1.56, 11.76], [0.66, 1.5, 11.73], [-0.69, 3.42, 11.66], [-0.52, 5.09, 1.36], [-1.72, 7.31, 1.36], [0.77, 7.31, 1.36], [2.02, 5.16, 1.36], [0.75, 4.41, 3.41], [-0.51, 6.59, 3.42], [-3.04, 6.61, 3.42], [-1.78, 4.41, 3.43], [-1.8, 5.88, 5.49], [-3.06, 8.08, 5.48], [-0.53, 8.06, 5.48], [0.74, 5.88, 5.47], [-0.56, 5.18, 7.53], [-1.83, 7.35, 7.56], [0.71, 7.34, 7.55], [1.98, 5.16, 7.52], [0.61, 4.45, 9.53], [-0.6, 6.68, 9.63], [-3.14, 6.6, 9.6], [-1.8, 4.49, 9.64], [-0.44, 8.25, 11.73], [-0.05, 5.84, 11.86], [-2.35, 6.85, 11.86], [4.54, 5.09, 1.36], [3.34, 7.31, 1.36], [5.83, 7.32, 1.35], [7.08, 5.16, 1.36], [5.81, 4.41, 3.42], [4.56, 6.59, 3.42], [2.02, 6.6, 3.42], [3.28, 4.41, 3.42], [3.27, 5.88, 5.49], [2.0, 8.06, 5.48], [4.53, 8.07, 5.48], [5.8, 5.88, 5.49], [4.54, 5.18, 7.55], [3.25, 7.36, 7.56], [5.78, 7.37, 7.54], [7.05, 5.14, 7.53], [5.75, 4.4, 9.66], [4.52, 6.7, 9.64], [1.96, 6.62, 9.58], [3.32, 4.48, 9.54], [4.66, 8.6, 11.83], [5.62, 5.75, 11.72], [3.36, 6.16, 11.74], [1.99, 8.0, 11.64], [1.98, 4.11, 11.69]]}, "notes_on_the_results": {"doubts": ["For Te in place of Cu, with one Cu vacancy, at the interface: its highest hop along [-101] moves 8 atoms at once, by 11.7 Å in all, in a cell only 8.8 Å wide, so its barrier may depend on that width.", "For Te in place of Cu, with one Cu vacancy, at the interface: its highest hop along [1-21] moves 8 atoms at once, by 11.7 Å in all, in a cell only 8.8 Å wide, so its barrier may depend on that width."]}, "run_times": ["search for forms and paths on the learned potential PET-MAD, 21 runs (107 to 147 atoms): 2 to 4,133 s each on 8 vCPUs (AMD EPYC, Intel Xeon).", "search for forms and paths on the learned potential PET-MAD, 2 runs (146 to 148 atoms): 1,310 to 2,242 s each on 16 vCPUs (AMD EPYC, Intel Xeon).", "force constants on the learned potential PET-MAD, from which DFT's optimiser starts, 13 runs (146 to 147 atoms): 48 to 181 s each on 8 vCPUs (AMD EPYC, Intel Xeon).", "r²SCAN relaxations of forms, paths and saddles in the DFT code, 16 runs (146 to 147 atoms): 13 to 254 s each on one H100.", "r²SCAN single point, with a search for lower electronic states, in the DFT code, 17 runs (107 to 147 atoms): 40 to 118 s each on one H100.", "PBEsol stresses of the perfect crystal, for its lattice, in the DFT code (1 atoms): 4 s on 16 vCPUs (AMD EPYC).", "PBEsol single point, with a search for lower electronic states, in the DFT code, 10 runs (107 to 147 atoms): 25 to 52 s each on one H100.", "RPBE stresses of the perfect crystal, for its lattice, in the DFT code (1 atoms): 5 s on 16 vCPUs (AMD EPYC).", "RPBE single point, with a search for lower electronic states, in the DFT code, 10 runs (107 to 147 atoms): 25 to 70 s each on one H100.", "r²SCAN single point, with a search for lower electronic states, in the DFT code (147 atoms): 59 s on one H200.", "PBEsol single point, with a search for lower electronic states, in the DFT code (147 atoms): 34 s on one H200.", "RPBE single point, with a search for lower electronic states, in the DFT code (147 atoms): 35 s on one H200.", "r²SCAN relaxations of forms, paths and saddles in the DFT code, 5 runs (107 to 108 atoms): 264 to 746 s each on 8 vCPUs (AMD EPYC 9755)."]}